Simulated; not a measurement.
{"reaction": "AsH2(NiPr2) → AsH3 + iPrN=CMe2", "what": "β-Hydride elimination from NiPr2 in (diisopropylamino)arsine, in the gas", "ligands": {"NiPr2": "diisopropylamido"}, "about": "Each species is calculated as one uncharged molecule in vacuum, in its lowest form found, whatever its form in a real solid, liquid or vapour. Molecules are chosen to fill series, and some have never been made.", "series": ["β-Hydride elimination from NiPr2 in MH2(NiPr2), in the gas", "β-Hydride elimination from X in AsH2X, in the gas"], "method": {"program": "The DFT code, in Gaussian basis sets, with all electrons and scalar relativity (X2C).", "structures": "Shapes, conformers and spins were searched with the learned potential OrbMol-v2. The lowest few of each spin were then relaxed in PBE0-D3(BJ), which also gave the harmonic vibrations. That used x2c-TZVPPall on C and H, and the energies' basis on other atoms.", "energies": "Single points on those structures, each with a search for lower electronic states, in x2c-TZVPPall (quadruple zeta from K on) with added diffuse functions, and with no counterpoise correction. Open shells are unrestricted, and so is a singlet where that lowers it. Each species has the spin that is lowest in ωB97M-V, which is the main method. ωB97M(2) is a double hybrid.", "CCSD(T)": "On restricted Hartree–Fock orbitals, in x2c-TZVPPall, plus MP2's change on going to x2c-QZVPPall with added diffuse functions. Hf to Hg instead have cc-pwCVTZ-PP and cc-pwCVQZ-PP, with core potentials. The valence is correlated, with any shells just under it, and the rest is frozen. It isn't extrapolated to a complete basis.", "thermal_terms": "An ideal gas at 1 bar, of rigid rotors with PBE0-D3(BJ)'s unscaled harmonic vibrations. The entropy of modes under about 100 cm⁻¹ is damped by Grimme's formula. Only one conformer counts, so entropies and free energies of floppy molecules are rough. All the methods share these terms, and the spin–orbit shift.", "charges_and_bond_orders": "Intrinsic charges and spin populations come from the DFT code's own form of intrinsic atomic orbitals, and bond orders are Wiberg–Mayer indices in similar orbitals.", "spin_orbit_coupling": "Only degenerate radicals' first-order lowering is counted, from their PBE0 orbitals, or for a free atom from the DFT code's built-in PBE atom."}, "check_against_measurements": "This kind of step is unchecked, as the check had no such case. On 16 measured enthalpies of reductive elimination (of H2, CH4, SiH4 or a halogen, mostly from groups 13 and 14), ωB97M-V is off by a mean of 11 kJ/mol (3.7%), and passes the marks that were set beforehand.", "check_of_the_search": "Of 139 random reactions that were searched again, with 2.5 times the effort and other random starts, 0 of 263 species and 2 of 32 saddles came out over 4 kJ/mol lower. The largest fall in a barrier was 41 kJ/mol (13%). The reaction enthalpies moved by a mean of 0.1 kJ/mol (0.04%). That leaves out 1 whose repeat hadn't ended.", "doubts": ["Some of these results are doubtful; see the notes after them."], "products_less_reactants": {"enthalpy_at_298_K_kJ_per_mol": {"ωB97M-V": 28.0, "PBE0-D3(BJ)": 33.0, "r²SCAN-D4": 20.7, "ωB97M(2)": 30.2, "CCSD(T)": 27.0}, "agreement": "The 5 values agree on its sign. They span 12 kJ/mol, or 44% of ωB97M-V's.", "its_parts_kJ_per_mol": {"ωB97M-V electronic energy": 44.8, "spin–orbit shift": 0.0, "PBE0-D3(BJ) zero-point energy": -21.6, "heating to 298 K": 4.8}, "PBE0-D3(BJ)_entropy_at_298_K_J_per_mol_K": 173, "ωB97M-V_Gibbs_energy_at_1_bar_kJ_per_mol": {"298 K": -24, "500 K": -59, "700 K": -93}, "D3(BJ)_dispersion's_part_of_PBE0's_value_kJ_per_mol": 19.3}, "barrier": {"path": "One step, in the reactant's spin, in which a hydrogen moves from the ligand's β carbon to the centre, through a four-membered ring. No other mechanism was searched, and one may be faster.", "search": "It's the lowest found in 24 tries with the learned potential OrbMol-v2, refined in PBE0-D3(BJ). Only the potential's own saddle, which lies close by, was followed downhill to both sides.", "check_against_measurements": "This reaction counts as unchecked, as the check had too few cases like it. A check on 9 measured activation energies (of β-hydride elimination from alkyls of B, Al and Ga, and of the decay of SiH4, Si2H6 and GeH4) missed its marks, as only 5 gave a saddle in PBE0. With ωB97M-V added for such saddles, 9 of the same cases give one, and ωB97M-V is off by a mean of 10 kJ/mol (6.3%), and most on Si2H6, whose saddle lies under its products. Its changes between like molecules are 83% off, and too few are clear for a verdict.", "from_the_separate_reactants_to_the_saddle_without_tunnelling": {"enthalpy_at_298_K_kJ_per_mol": {"ωB97M-V": 262.6, "PBE0-D3(BJ)": 236.7, "r²SCAN-D4": 213.7, "ωB97M(2)": 255.5, "CCSD(T)": 236.6}, "agreement": "The 5 values agree on its sign. They span 49 kJ/mol, or 19% of ωB97M-V's.", "its_parts_kJ_per_mol": {"ωB97M-V electronic energy": 280.5, "spin–orbit shift": 0.0, "PBE0-D3(BJ) zero-point energy": -17.8, "heating to 298 K": -0.1}, "PBE0-D3(BJ)_entropy_at_298_K_J_per_mol_K": 0, "ωB97M-V_Gibbs_energy_at_1_bar_kJ_per_mol": {"298 K": 262, "500 K": 262, "700 K": 262}, "D3(BJ)_dispersion's_part_of_PBE0's_value_kJ_per_mol": 2.3}, "saddle_in_PBE0-D3(BJ)": {"imaginary_wavenumber_cm⁻¹": 854, "breaking": [{"bond": "C–H", "length_Å": 1.281, "order": 0.53}, {"bond": "As–N", "length_Å": 2.512, "order": 0.57}], "forming": [{"bond": "As–H", "length_Å": 1.845, "order": 0.43}], "moving_hydrogen's_intrinsic_charge_e": 0.11, "centre's_intrinsic_charge_e": 0.15, "atoms_Å": "As 0.000 0.000 0.000; H -0.794 0.205 -1.276; H 0.406 1.520 -0.052; C 1.138 -1.759 -2.782; C -0.213 -2.290 -2.344; C -0.387 -3.728 -2.847; N -0.295 -2.324 -0.904; C -1.499 -2.232 -0.278; C -2.813 -2.186 -1.042; C -1.552 -3.041 1.011; H 1.242 -0.703 -2.521; H 1.265 -1.861 -3.861; H 1.935 -2.310 -2.281; H -1.000 -1.674 -2.802; H -1.345 -4.149 -2.545; H -0.331 -3.752 -3.938; H 0.406 -4.359 -2.441; H -1.486 -1.065 0.250; H -2.808 -1.435 -1.831; H -3.030 -3.156 -1.496; H -3.629 -1.949 -0.359; H -2.376 -2.721 1.650; H -0.612 -2.933 1.550; H -1.687 -4.099 0.772"}}, "rates": {"method": "Transition-state theory for this one path, with no tunnelling or recrossing. It's capped where the step or its reverse would outrun the collisions of hard spheres 5 Å across. It's the forward rate alone, in the high-pressure limit, so a small molecule at a reactor's pressure can be far slower, and a surface far faster. The rates aren't checked against measurements, and an error of 10 kJ/mol changes one 8-fold at 300 °C. The methods share their entropies, whose error can be tenfold too, and isn't in the spread.", "200 °C": {"log10_of_the_rate_per_s": {"ωB97M-V": -16.0, "PBE0-D3(BJ)": -13.1, "r²SCAN-D4": -10.6, "ωB97M(2)": -15.2, "CCSD(T)": -13.1}, "spread_across_methods_in_powers_of_ten": 5.4, "in_ωB97M-V": {"set_by": "the saddle", "ΔH_kJ_per_mol": 263, "log10_of_the_prefactor_of_exp(−ΔH/RT)_per_s": 13.0}}, "300 °C": {"log10_of_the_rate_per_s": {"ωB97M-V": -10.8, "PBE0-D3(BJ)": -8.5, "r²SCAN-D4": -6.4, "ωB97M(2)": -10.2, "CCSD(T)": -8.4}, "spread_across_methods_in_powers_of_ten": 4.5, "in_ωB97M-V": {"set_by": "the saddle", "ΔH_kJ_per_mol": 263, "log10_of_the_prefactor_of_exp(−ΔH/RT)_per_s": 13.1}}, "400 °C": {"log10_of_the_rate_per_s": {"ωB97M-V": -7.2, "PBE0-D3(BJ)": -5.2, "r²SCAN-D4": -3.4, "ωB97M(2)": -6.6, "CCSD(T)": -5.2}, "spread_across_methods_in_powers_of_ten": 3.8, "in_ωB97M-V": {"set_by": "the saddle", "ΔH_kJ_per_mol": 262, "log10_of_the_prefactor_of_exp(−ΔH/RT)_per_s": 13.2}}}, "species": [{"species": "AsH2(NiPr2)", "name": "(diisopropylamino)arsine", "formula": "C6H16AsN", "spin": "singlet", "starts_relaxed": {"by the learned potential": 32, "by DFT, until clearly higher": 3}, "in_PBE0-D3(BJ)": {"bonds_to_the_centre": [{"ligand": "H", "count": 1, "distances_Å": {"As–H": 1.522}, "bond_order": 0.96, "relaxed_force_constant_N_per_m": 274, "ligand's_intrinsic_charge_e": -0.04}, {"ligand": "H", "count": 1, "distances_Å": {"As–H": 1.538}, "bond_order": 0.94, "relaxed_force_constant_N_per_m": 248, "ligand's_intrinsic_charge_e": -0.07}, {"ligand": "NiPr2", "count": 1, "distances_Å": {"As–N": 1.841}, "bond_order": 0.94, "relaxed_force_constant_N_per_m": 298, "ligand's_intrinsic_charge_e": -0.25}], "angles_degrees": {"H–As–H": [91], "H–As–N": [95, 100]}, "centre's_charge_e": {"intrinsic": 0.35, "Bader": 1.06}, "dipole_moment_D": 1.03, "highest_filled_level_eV": -6.12, "orbital_gap_eV": 5.83, "zero_point_energy_kJ_per_mol": 553.5, "entropy_at_298_K_J_per_mol_K": 436, "strongest_harmonic_infrared_bands_[cm⁻¹,km/mol]": [[1232, 102], [2079, 167], [2173, 124], [3121, 138], [3137, 59]], "atoms_Å": "As 0.000 0.000 0.000; H 1.153 -0.253 -0.960; H 0.756 1.173 0.648; C -1.257 -0.677 2.862; C -0.601 -1.804 2.067; C -1.650 -2.617 1.324; N 0.451 -1.365 1.150; C 1.835 -1.482 1.601; C 2.155 -0.688 2.863; C 2.244 -2.943 1.752; H -0.519 -0.082 3.400; H -1.812 -0.009 2.197; H -1.968 -1.078 3.587; H -0.116 -2.470 2.785; H -1.187 -3.463 0.815; H -2.149 -2.001 0.571; H -2.414 -2.992 2.008; H 2.440 -1.067 0.790; H 3.224 -0.733 3.083; H 1.624 -1.092 3.729; H 1.878 0.361 2.748; H 3.311 -3.016 1.968; H 2.035 -3.493 0.833; H 1.713 -3.433 2.571"}}, {"species": "AsH3", "name": "arsine", "formula": "H3As", "spin": "singlet", "starts_relaxed": {"by the learned potential": 16, "by DFT, until clearly higher": 3}, "in_PBE0-D3(BJ)": {"bonds_to_the_centre": [{"ligand": "H", "count": 3, "distances_Å": {"As–H": 1.518}, "bond_order": 1.0, "relaxed_force_constant_N_per_m": 284, "ligand's_intrinsic_charge_e": -0.01}], "angles_degrees": {"H–As–H": [92]}, "centre's_charge_e": {"intrinsic": 0.03, "Bader": 0.8}, "dipole_moment_D": 0.23, "highest_filled_level_eV": -7.91, "orbital_gap_eV": 7.56, "zero_point_energy_kJ_per_mol": 57.3, "entropy_at_298_K_J_per_mol_K": 223, "strongest_harmonic_infrared_bands_[cm⁻¹,km/mol]": [[924, 24], [1016, 21], [2198, 75], [2213, 201]], "atoms_Å": "As 0.000 0.000 0.000; H -1.062 0.108 -1.080; H -0.704 1.030 0.864; H 0.853 1.067 -0.663"}}, {"species": "iPrN=CMe2", "name": "N-isopropyl-2-propanimine", "formula": "C6H13N", "smiles": "CC(C)=NC(C)C", "spin": "singlet"}], "notes_on_the_results": {"doubts": ["ωB97M-V's barrier is 26 kJ/mol above CCSD(T)'s 255 (both electronic), so the main value is unsure."]}, "run_times": ["search over shapes, conformers and spins, with the learned potential OrbMol-v2, 3 runs (4 to 24 atoms): 14 to 187 s each on 4 vCPUs (AMD EPYC).", "PBE0-D3(BJ) relaxations and vibrations, in the DFT code, 2 runs (20 to 24 atoms): 37 to 327 s each on 8 vCPUs (AMD EPYC).", "single points in four functionals, with PBE0's charges and bond orders, in the DFT code, 3 runs (20 to 24 atoms): 65 to 384 s each on 8 vCPUs (AMD EPYC).", "PBE0-D3(BJ) relaxations and vibrations, in the DFT code (4 atoms): 24 s on 4 vCPUs (AMD EPYC).", "single points in four functionals, with PBE0's charges and bond orders, in the DFT code (4 atoms): 10 s on 4 vCPUs (AMD EPYC).", "CCSD(T) in a triple-zeta basis, and MP2 in a quadruple-zeta one, in the DFT code, 2 runs (24 atoms): 424 to 638 s each on 32 vCPUs (AMD EPYC).", "CCSD(T) in a triple-zeta basis, and MP2 in a quadruple-zeta one, in the DFT code (4 atoms): 5 s on 4 vCPUs (AMD EPYC).", "CCSD(T) in a triple-zeta basis, and MP2 in a quadruple-zeta one, in the DFT code (20 atoms): 142 s on 16 vCPUs (AMD EPYC).", "search for the saddle point, with the learned potential OrbMol-v2 (24 atoms): 532 s on 4 vCPUs (AMD EPYC).", "PBE0-D3(BJ) saddle search and vibrations, in the DFT code (24 atoms): 184 s on 8 vCPUs (AMD EPYC)."]}